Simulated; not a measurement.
{"material": "amorphous SiO₂/largely crystalline HfO₂ with an oxide layer of Mg, at 3.6×10¹⁴ cations/cm²", "family": "thinner and thicker dipole layers between amorphous silica and largely crystalline hafnia", "design": {"dopant": "Mg", "codopant": null, "share": 50, "cations": 4}, "added_cations_1e14_per_cm2": {"Mg": 3.63}, "method": "Learned potentials made this structure. NEP89 quenched the two films, and PET-MAD relaxed them, and then, with every mass set to 25 u, melted the middle of the stack at 5000 K, held it at 3200 K for 4.5 ps, cooled it to 1400 K in 9 ps and then to 100 K, and relaxed it. r²SCAN at 500 eV (PAW, Γ point, dipole correction) then relaxed it for up to 12 steps, towards 0.12 eV/Å. Atoms tagged 0 stayed where the potentials put them, and those tagged 2 moved as one body. The undoped stacks' and crystalline oxides' values were calculated beforehand in the DFT code, with the same PAW files. A threshold shift is the vacuum step of a blank, which is the same stack with a layer of HfO₂, less this stack's. The blank's layer has as many cations as this one. What HSE06 adds to the blank is taken from a blank with eight. No cell was tested for whether bonds still join the silica to the hafnia.", "check_against_measurements": "At this dose the method failed its check. With La, Al and Y, mean shifts from the blank were 0.165 V off, where predicting no shift gives 0.166, though the three came out in the measured order. From the stack with no layer, which wasn't the check's zero, they were 0.05 V off. The measured values were interpolated or scaled from other doses, and the other elements and quantities are unchecked at this one. Measured with Mg alone, in other stacks: −0.2 V (Ritzenthaler et al., ICICDT 2015) and −0.5 V (Sato et al., VLSI Symposium 2008), both at unknown doses.", "limits": "There is no silicon channel, gate metal or fixed charge, and the layer was put at the interface by hand. The potentials have no explicit long-range electrostatics. PET-MAD's energies favour large dipoles more than r²SCAN's do, so it probably exaggerates differences between layers. The slab's free faces can set its gap. The melt's height is fixed by an assumed volume for each oxide, which the added thickness mostly repeats.", "note": "This is one small glass. Its step scatters from glass to glass by 0.6 to 1.2 V, depending on the layer, so only the mean of many is a prediction. A state's shares are as the DFT code divides it among the atoms, and another division would give other shares.", "zero_of_the_shifts": "The blank only adds HfO₂ to HfO₂, which should shift nothing, yet its vacuum step lies 0.21 ± 0.05 V from that of the stack with no layer, for an unknown cause. So the zero of these shifts is unsure by about that much, and those from the blank were mostly more negative than the measured ones.", "threshold_shift_of_all_cells_V": {"mean": -0.235, "standard_error": 0.078, "cells": 127, "mean_from_the_stack_with_no_layer": -0.021}, "r2SCAN": {"vacuum_step_hafnia_less_silica_eV": -2.381, "slab_gap_eV": 3.3, "highest_filled_state_shares": {"O": 0.94, "Si": 0.04, "Hf": 0.0, "Mg": 0.02}, "lowest_empty_state_shares": {"O": 0.39, "Si": 0.0, "Hf": 0.61, "Mg": 0.0}, "threshold_shift_V": 1.422, "largest_force_left_eV_per_angstrom": 0.065, "dopants": {"Mg": {"effective_coordination_number": 3.54, "oxygen_bond_angstrom": 1.974, "share_of_its_oxygens_on_Si": 0.5, "share_of_its_oxygens_on_Hf": 0.5}}, "Si_O_Si_bridges": 47, "oxygens_on_one_Si": 3, "O_O_bonds": 0}, "structure_from_the_learned_potentials": {"cell_angstrom": [10.5, 10.5, 27.0], "elements": "O O O Si O O Si Si O O O O O O Si O O Si Si O O O Si O O Si Si Si Si O O O Si Si O O O O O O O O O Si O Si O O O O O O Si Si Si O Si O Si O Si O O Si O Si Si O O O O O O O Hf O O O Hf O O O Hf O O O O Hf Hf Hf O Hf Hf Hf O Hf Hf O Hf O Hf Hf O O O Hf Hf O O O O O Hf O O O Hf O O O Hf Hf O Hf O Hf Hf O O O O O O O O O Hf O O O O O O O Mg Mg O Mg O O Mg O", "tags": "00101011101100111000011000001111010101111000110011001100011111110000110021212221121112122211212111211121221221111212221222212111111222112222121211111111", "positions_angstrom": [[1.993, 1.491, 8.694], [4.124, 2.274, 7.298], [9.63, 6.618, 16.324], [9.264, 4.665, 5.773], [6.204, 1.78, 11.584], [5.684, 2.677, 5.266], [4.89, 9.4, 9.206], [3.402, 3.355, 11.29], [8.122, 0.83, 10.144], [8.797, 4.752, 7.328], [5.302, 6.345, 10.771], [0.517, 5.743, 9.511], [2.145, 7.383, 7.758], [10.11, 0.345, 8.45], [6.606, 5.525, 10.334], [8.888, 8.95, 9.928], [3.519, 3.323, 9.647], [0.971, 0.713, 7.687], [4.201, 2.12, 5.692], [4.209, 0.537, 5.33], [8.827, 8.846, 5.783], [3.548, 1.782, 11.854], [8.721, 10.3, 9.039], [0.707, 1.694, 6.404], [6.186, 9.282, 5.762], [2.077, 8.446, 6.525], [9.853, 7.606, 6.093], [4.667, 9.713, 6.15], [4.821, 0.824, 11.59], [6.443, 8.867, 14.527], [7.315, 4.57, 11.494], [6.587, 4.635, 8.96], [0.854, 7.152, 8.722], [8.779, 3.888, 11.15], [7.365, 2.613, 7.397], [4.506, 4.162, 12.044], [4.688, 10.034, 7.739], [3.162, 8.013, 11.71], [0.992, 6.711, 12.062], [1.11, 8.234, 9.896], [2.75, 5.836, 10.426], [10.065, 7.369, 7.719], [2.804, 2.816, 5.119], [7.881, 3.848, 8.314], [4.542, 0.15, 10.157], [7.753, 1.256, 11.65], [1.689, 9.894, 7.13], [1.978, 3.761, 7.396], [10.112, 4.616, 11.652], [6.368, 8.896, 9.603], [3.549, 8.567, 5.85], [7.71, 10.076, 7.786], [6.66, 9.452, 13.056], [1.179, 5.368, 10.995], [2.926, 2.761, 8.264], [8.186, 3.61, 5.1], [1.425, 3.113, 6.01], [4.016, 8.058, 9.351], [7.549, 8.195, 10.436], [7.203, 8.32, 12.018], [3.827, 7.011, 10.587], [8.738, 2.504, 12.064], [7.896, 0.102, 12.814], [1.53, 8.249, 11.471], [9.304, 6.249, 5.356], [7.235, 2.443, 5.774], [7.643, 9.903, 6.176], [7.726, 0.898, 5.484], [8.807, 3.468, 9.589], [1.832, 3.878, 11.637], [0.268, 4.088, 5.44], [0.856, 7.983, 5.541], [8.297, 4.916, 21.847], [9.477, 8.46, 18.246], [1.753, 3.164, 21.471], [9.293, 3.286, 16.16], [8.295, 1.417, 21.843], [0.282, 10.165, 20.086], [9.668, 8.414, 20.373], [0.137, 1.49, 14.181], [4.03, 10.106, 16.043], [0.28, 3.166, 20.084], [5.47, 8.64, 16.266], [0.319, 8.474, 14.527], [7.049, 5.182, 17.506], [3.004, 10.171, 19.888], [3.818, 1.422, 18.146], [1.754, 10.164, 21.474], [1.754, 6.663, 21.467], [7.004, 6.664, 21.475], [6.236, 4.771, 14.598], [2.903, 3.318, 17.79], [4.42, 8.416, 20.37], [2.914, 10.056, 17.756], [3.048, 8.416, 21.84], [8.125, 10.043, 17.716], [8.331, 6.656, 17.806], [4.593, 6.734, 16.255], [7.001, 3.164, 21.472], [9.29, 10.105, 16.119], [8.115, 3.322, 17.751], [0.315, 4.844, 16.409], [0.605, 1.415, 21.9], [7.07, 8.166, 17.403], [3.048, 4.914, 21.838], [9.668, 1.414, 20.372], [10.392, 1.449, 16.123], [5.857, 8.418, 21.9], [5.53, 3.163, 20.082], [6.406, 0.055, 16.903], [9.089, 1.42, 18.104], [1.229, 2.808, 16.814], [5.155, 1.494, 16.026], [3.006, 6.666, 19.884], [1.779, 8.33, 17.94], [5.532, 6.666, 20.085], [4.415, 1.414, 20.372], [0.607, 4.917, 21.897], [0.948, 9.544, 12.109], [8.256, 10.165, 19.889], [7.003, 10.165, 21.472], [9.666, 4.915, 20.372], [8.298, 8.414, 21.845], [5.47, 4.775, 16.277], [0.607, 8.412, 21.898], [2.969, 6.682, 17.628], [0.313, 8.445, 16.468], [3.989, 3.291, 16.105], [9.482, 4.875, 18.275], [1.743, 5.032, 17.873], [1.662, 6.718, 16.006], [8.254, 6.665, 19.889], [0.282, 6.664, 20.078], [5.856, 4.914, 21.897], [6.373, 2.81, 17.01], [0.621, 4.728, 14.471], [4.419, 4.914, 20.368], [5.854, 1.414, 21.898], [3.001, 3.16, 19.885], [3.047, 1.416, 21.848], [4.22, 4.922, 18.234], [8.252, 3.168, 19.888], [4.289, 8.487, 18.176], [5.534, 10.166, 20.079], [0.41, 3.278, 13.172], [5.887, 3.518, 13.18], [5.714, 1.869, 14.303], [10.401, 10.098, 13.543], [7.755, 6.646, 10.073], [1.232, 10.489, 16.748], [0.956, 6.659, 14.08], [5.251, 10.112, 12.581]]}, "structure_after_r2SCAN": {"cell_angstrom": [10.5, 10.5, 27.0], "elements": "O O O Si O O Si Si O O O O O O Si O O Si Si O O O Si O O Si Si Si Si O O O Si Si O O O O O O O O O Si O Si O O O O O O Si Si Si O Si O Si O Si O O Si O Si Si O O O O O O O Hf O O O Hf O O O Hf O O O O Hf Hf Hf O Hf Hf Hf O Hf Hf O Hf O Hf Hf O O O Hf Hf O O O O O Hf O O O Hf O O O Hf Hf O Hf O Hf Hf O O O O O O O O O Hf O O O O O O O Mg Mg O Mg O O Mg O", "tags": "00101011101100111000011000001111010101111000110011001100011111110000110021212221121112122211212111211121221221111212221222212111111222112222121211111111", "positions_angstrom": [[1.993, 1.491, 8.694], [4.124, 2.274, 7.298], [9.888, 7.093, 16.273], [9.264, 4.665, 5.773], [6.07, 1.803, 11.357], [5.684, 2.677, 5.266], [4.824, 9.455, 9.221], [3.391, 3.42, 11.294], [8.12, 0.993, 10.034], [8.797, 4.752, 7.328], [5.287, 6.345, 10.754], [0.486, 5.777, 9.541], [2.145, 7.383, 7.758], [10.11, 0.345, 8.45], [6.614, 5.617, 10.254], [8.849, 9.067, 9.999], [3.496, 3.352, 9.654], [0.971, 0.713, 7.687], [4.201, 2.12, 5.692], [4.209, 0.537, 5.33], [8.827, 8.846, 5.783], [3.468, 1.853, 11.874], [8.704, 10.366, 9.033], [0.707, 1.694, 6.404], [6.186, 9.282, 5.762], [2.077, 8.446, 6.525], [9.853, 7.606, 6.093], [4.667, 9.713, 6.15], [4.708, 0.868, 11.531], [6.556, 9.121, 14.51], [7.333, 4.738, 11.463], [6.591, 4.663, 8.934], [0.854, 7.152, 8.722], [8.78, 3.981, 11.165], [7.365, 2.613, 7.397], [4.48, 4.229, 12.062], [4.688, 10.034, 7.739], [3.208, 8.074, 11.64], [1.015, 6.866, 12.039], [1.099, 8.293, 9.838], [2.731, 5.907, 10.385], [10.065, 7.369, 7.719], [2.804, 2.816, 5.119], [7.881, 3.848, 8.314], [4.276, 0.135, 10.165], [7.633, 1.373, 11.515], [1.689, 9.894, 7.13], [1.978, 3.761, 7.396], [10.102, 4.711, 11.717], [6.313, 9.134, 9.751], [3.549, 8.567, 5.85], [7.71, 10.076, 7.786], [6.638, 9.577, 12.979], [1.184, 5.478, 11.009], [2.926, 2.761, 8.264], [8.186, 3.61, 5.1], [1.425, 3.113, 6.01], [4.077, 8.033, 9.272], [7.499, 8.311, 10.464], [7.15, 8.334, 12.053], [3.844, 7.04, 10.532], [8.566, 2.612, 12.04], [7.788, 0.218, 12.644], [1.588, 8.368, 11.374], [9.304, 6.249, 5.356], [7.235, 2.443, 5.774], [7.643, 9.903, 6.176], [7.726, 0.898, 5.484], [8.827, 3.568, 9.604], [1.844, 4.012, 11.653], [0.268, 4.088, 5.44], [0.856, 7.983, 5.541], [8.53, 5.384, 21.802], [9.731, 8.915, 18.212], [1.986, 3.632, 21.426], [9.542, 3.727, 16.113], [8.528, 1.885, 21.798], [0.514, 10.633, 20.041], [9.901, 8.882, 20.327], [0.414, 1.88, 14.171], [4.271, 10.561, 16.019], [0.512, 3.634, 20.039], [5.692, 9.076, 16.274], [0.75, 8.924, 14.519], [7.331, 5.648, 17.344], [3.237, 10.639, 19.843], [4.081, 1.88, 18.125], [1.987, 10.632, 21.428], [1.987, 7.131, 21.422], [7.237, 7.132, 21.43], [6.384, 5.166, 14.475], [3.166, 3.756, 17.742], [4.653, 8.884, 20.324], [3.166, 10.527, 17.72], [3.281, 8.884, 21.794], [8.372, 10.49, 17.668], [8.584, 7.117, 17.751], [4.826, 7.171, 16.24], [7.234, 3.632, 21.427], [9.559, 10.526, 16.096], [8.351, 3.787, 17.683], [0.583, 5.293, 16.406], [0.838, 1.883, 21.854], [7.318, 8.627, 17.389], [3.281, 5.382, 21.793], [9.9, 1.882, 20.327], [10.627, 1.888, 16.114], [6.09, 8.886, 21.855], [5.763, 3.631, 20.036], [6.673, 0.5, 16.822], [9.328, 1.879, 18.051], [1.472, 3.256, 16.796], [5.416, 1.93, 15.943], [3.239, 7.134, 19.838], [2.043, 8.783, 17.879], [5.765, 7.134, 20.04], [4.648, 1.882, 20.327], [0.84, 5.385, 21.852], [1.113, 9.726, 11.964], [8.488, 10.633, 19.843], [7.236, 10.633, 21.427], [9.899, 5.383, 20.327], [8.531, 8.882, 21.8], [5.7, 5.218, 16.179], [0.84, 8.88, 21.853], [3.225, 7.114, 17.598], [0.581, 8.895, 16.444], [4.228, 3.719, 16.043], [9.725, 5.34, 18.228], [2.002, 5.465, 17.878], [1.916, 7.097, 16.002], [8.487, 7.133, 19.844], [0.515, 7.132, 20.033], [6.089, 5.382, 21.851], [6.624, 3.268, 16.925], [0.891, 5.132, 14.478], [4.652, 5.382, 20.322], [6.087, 1.882, 21.853], [3.234, 3.628, 19.84], [3.28, 1.884, 21.802], [4.481, 5.361, 18.19], [8.485, 3.636, 19.843], [4.53, 8.949, 18.158], [5.767, 10.634, 20.034], [0.595, 3.655, 13.246], [6.016, 3.872, 13.096], [5.972, 2.224, 14.212], [10.941, 10.518, 13.484], [7.676, 6.799, 9.951], [1.483, 10.967, 16.742], [1.228, 7.044, 14.054], [5.185, 10.203, 12.569]]}, "run_times": ["melt and quench of 2 cells with the learned potential PET-MAD, 64 runs (152 atoms): 2,771 to 5,399 s each on 4 vCPUs (AMD EPYC, Intel Xeon).", "r²SCAN relaxation, 128 runs (152 atoms): 72 to 537 s each on 16 vCPUs (AMD EPYC, Intel Xeon).", "HSE06 single point, 4 runs (152 atoms): 340 to 747 s each on 16 vCPUs (AMD EPYC, Intel Xeon)."]}